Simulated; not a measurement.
{"formula": "TaSiAs", "space_group": "P4/nmm", "property": "dilute substitutional solute", "of": {"solute": "Sb"}, "method": {"name": "r²SCAN supercell, relaxed in a fixed cell and corrected for its strain", "program": "dft", "known_error": "In pure non-magnetic metals, plain r²SCAN missed 22 measured heats of solution by 0.13 eV on average and up to 0.5, 32 changes of volume by 0.6 Å³ and up to 3.8, with transition metals' the worst, and 18 bindings with a vacancy by 0.07 eV and up to 0.2, and all three heats at saturation were 0.3 to 0.7 eV too high; no compound was checked."}, "notes": ["One atom of Sb took the place of one of As or Si or Ta in a supercell of 48 atoms that repeats every 9.9 Å, and the atoms were relaxed in the fixed cell. Each of three unlike sites was calculated.", "The values leave out spin–orbit coupling."], "values": {"replaces": "As", "heat_of_solution_from_its_element_eV": 0.51, "chemical_potential_of_the_replaced_atom_for_that_heat_from_its_element_eV": -0.48, "heat_of_solution_at_saturation_eV": 0.51, "change_of_volume_Å3_per_solute_atom": 6.4}, "structure": {"origin_choice": 2, "cell": {"a": 3.502, "c": 7.869}, "sites": [["Ta", "2c", 0.25, 0.25, 0.2546], ["Si", "2a", 0.75, 0.25, 0], ["As", "2c", 0.25, 0.25, 0.6126]], "relaxed_in": "r²SCAN", "starting_structure": "a measured one from the Crystallography Open Database"}, "ground_state": {"method": "r²SCAN", "program": "dft", "energy_above_hull_meV_per_atom": 0, "magnetic_order": "none"}, "notes_on_the_results": {"notes": ["Its heat of solution on As is 0.51 eV, counted from rhombohedral Sb (space group R-3m). That is for the growth of the host that favours the solute most, with a chemical potential, counted from the element at 0 K, of −0.48 eV for As, in equilibrium with solid TaSi₂ from the Materials Project and solid Ta₅Si₃ from the Materials Project. The heat would be 1.96 eV on Si and 4.22 eV on Ta, in the growth that favours each. So those differences needn't be site preferences. The Sb prefers the site of As to that of Si by 1.60 eV where the host is grown poorest in As, and the site of As to that of Si by 1.31 eV where it is poorest in Si or Ta. None of the compounds of Sb that were calculated would form first in that growth, so the heat at saturation is the same. The higher the heat at saturation, the less dissolves.", "With the Sb on As, relaxing moves the nearest atoms: 5 Ta by 0.06 Å outwards; 4 As by 0.01 Å outwards. The Sb ends 0.04 Å off the site, and as nearest neighbours has 5 Ta at 2.77 to 2.83 Å and 4 As at 3.03 Å. By the cell's stress and the host's bulk modulus, each atom of Sb would swell the crystal by 6.4 Å³, or 40% of a mean atom's volume. For the fixed cell's strain, 0.02 eV has been taken off its energy there. This state has no moments, and no run started with one on the solute.", "On Si the Sb would change the volume by +10.8 Å³, and has 4 Si at 2.59 Å and 4 Ta at 2.73 Å. On Ta it would change the volume by +13.5 Å³, and has 5 As at 2.75 to 2.81 Å and 4 Si at 2.85 Å.", "No site between the atoms was calculated. Each cell was relaxed again after the Sb had been pushed 0.3 Å off its place, so that no symmetry could hold it. That gained no more than 0.02 eV. A lower form may still have been missed. Zero-point motion and the entropy of vibrations are left out."]}, "run_times": {"this_property": ["Choice of a supercell: 2 s on 16 vCPUs (AMD EPYC).", "r²SCAN single point, 3 runs (6 atoms, 1,600 k-points): 12 to 14 s each on 4 vCPUs (AMD EPYC), summing to 39 s.", "r²SCAN single point, 6 runs (48 atoms): from 27 s (3×3×3 k-mesh, spin-polarised) to 61 s (200 k-points) on 16 vCPUs (AMD EPYC), summing to 4.2 min.", "r²SCAN relaxation in a fixed cell, 9 runs (48 atoms, 3×3×3 k-mesh): from 20 s (4 steps) to 61 s (7 steps) on 16 vCPUs (AMD EPYC), summing to 4.8 min.", "Together these used 2.5 vCPU-hours.", "Its runs, timed or not, include those on the perfect crystal, but not any shared ones behind its elements' energies and its competing phases."]}}